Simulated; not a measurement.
{"formula": "Cs2AgBiI6", "space_group": "Fm-3m", "property": "spin–orbit splittings at the band edges", "method": {"name": "r²SCAN with spin–orbit coupling", "program": "dft", "known_error": "In our tests on 11 semiconductors with no atom heavier than tellurium, r²SCAN's split-off energies were typically 5% under the measured ones (in Carrier and Wei, arXiv:cond-mat/0403409), while its gaps are usually too narrow, and its spin splittings have had only one test against measurement (Sakano et al., arXiv:1205.3005)."}, "notes": ["The bands, and so the gap, were made self-consistent with spin–orbit coupling, with no atom moved.", "The crystal has an inversion, which with time reversal keeps every level twofold, so no band's spins are split.", "The remaining notes are on the crystal's structure and ground state.", "r²SCAN+rVV10 puts Cu's and Ag's filled d levels too high, so such a compound's gap is typically 1 to 2 eV too narrow, and can close.", "With spin–orbit coupling a gap in r²SCAN+rVV10 is usually too narrow, so it needn't be nearer the real one than the gap without."], "values": {"r²SCAN_gap_without_the_coupling_eV": 1.05, "r²SCAN_gap_with_the_coupling_eV": 0.82, "valence_top_at": "X", "conduction_bottom_at": "L", "valence_spin_splitting_meV": 0, "valence_spin_splitting_coefficient_α_eV_Å": 0, "conduction_spin_splitting_meV": 0, "conduction_spin_splitting_coefficient_α_eV_Å": 0}, "structure": {"cell": {"a": 12.014}, "sites": [["Cs", "8c", 0.25, 0.25, 0.25], ["Ag", "4a", 0, 0, 0], ["Bi", "4b", 0.5, 0.5, 0.5], ["I", "24e", 0.2459, 0, 0]], "relaxed_in": "r²SCAN+rVV10", "starting_structure": "a calculated one from the Materials Project"}, "ground_state": {"method": "r²SCAN+rVV10", "program": "dft", "energy_above_hull_meV_per_atom": 14, "magnetic_order": "none"}, "notes_on_the_results": {"notes": ["Without the coupling, the conduction edge at L has three levels within 2.51 eV. With it, the second pair of levels there lies 2.26 eV higher than the first, and the third 3.11 eV higher. The closest fit to one threefold level has a split-off energy of 1.35 eV. That doesn't count as a value, since levels so far apart may be unrelated, and fit by chance.", "Without the coupling, the valence edge isn't a threefold level that lies clear of the other bands, so it gets no split-off energy."]}, "run_times": {"this_property": ["r²SCAN single point, 2 runs (10 atoms): 9 s (3×3×3 k-mesh) and 13 s (5×5×5 k-mesh) on 4 vCPUs (Intel Xeon).", "r²SCAN single point with band energies, 3 runs (10 atoms, 3×3×3 k-mesh): from 25 s (bands at 21 k-points) to 26 s (bands at 22 k-points) on 4 vCPUs (Intel Xeon), summing to 76 s.", "r²SCAN+SOC single point with band energies (10 atoms, 3×3×3 k-mesh, with a search for the band edges over many further k-points): 12 s on 16 vCPUs (Intel Xeon).", "Together these used 9.7 vCPU-minutes."]}}